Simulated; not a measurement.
{"formula": "Zn2SiO4", "space_group": "I-42d", "property": "thermal expansion", "method": {"name": "the quasi-harmonic approximation to first order (Grüneisen's relation), by finite displacements in r²SCAN", "program": "The DFT code for the forces and stresses, with our own scripts for the phonons and their sums", "known_error": "In our test of r²SCAN on 31 insulators without moments, mostly simple and all bonded in three dimensions, which left out unsettled results, the mean coefficient near 300 K was typically 9% from the measured one, and nine in ten were within 20%."}, "notes": ["Wavevectors q are in the reciprocal axes of the conventional cell.", "The remaining notes are on the crystal's structure and ground state.", "The measured crystal that matches it was made under high pressure, and may be only metastable at normal pressure.", "A real form can lie above another if it is made at high pressure or temperature. DFT can also misrank two forms, as r²SCAN puts rutile above anatase, and hcp Co above bcc.", "The gap in r²SCAN is typically 20 to 30% too narrow, by our tests."], "caution": "The crystal's structure or ground state is in some doubt; see the notes after the results.", "structure": {"cell": {"a": 7.013, "c": 6.441}, "sites": [["Zn", "8d", 0.3438, 0.25, 0.125], ["Si", "4a", 0, 0, 0], ["O", "16e", 0.0151, 0.693, 0.3921]], "relaxed_in": "r²SCAN", "starting_structure": "a measured one from the Crystallography Open Database"}, "values": {"mean_linear_expansion_at_300_K_1e-6_per_K": null}, "ground_state": {"method": "r²SCAN", "program": "dft", "energy_above_hull_meV_per_atom": 16, "magnetic_order": "none"}, "notes_on_the_results": {"notes": ["The expansion isn't settled, since its modes vary too much over the zone: a set of wavevectors and a finer one give mean linear coefficients of 2.2 and 2.7 × 10⁻⁶/K, and differ by up to 1.7 along an axis. The numbers that follow may be far off, and aren't counted as results. The phonons are frozen waves at 3 special wavevectors, in supercells of up to 56 atoms, with the crystal pulled and pushed by up to 0.8%. As a check, a set that samples the zone more coarsely (one special wavevector, in a supercell of 28 atoms) gives a mean coefficient of 2.2 × 10⁻⁶/K and a mean Grüneisen parameter of 0.39, both at 300 K. Along an axis the two sets' coefficients differ by up to 1.7 × 10⁻⁶/K. Both sets were chosen by the learned potentials PET-OMAD and PET-MAD, which give 2.7 and 1.7 × 10⁻⁶/K for the mean coefficient at 300 K, on structures that the potentials relaxed and DFT didn't.", "At 300 K the mean linear coefficient is 2.7 × 10⁻⁶/K: 4.3 across c and −0.5 along c. The mean coefficient is 1.5 at 200 K, 3.5 at 400 K, 3.9 at 500 K, 4.4 at 700 K, 4.7 at 1000 K and 4.9 at 1300 K, and averages 4.1 from 300 to 1000 K. The modes and the stiffness are kept as at 0 K, so above 300 K a real crystal's coefficient usually rises further than these do. At 100 K these wavevectors give −0.1, which may be far off, since they stand poorly for the lowest modes.", "At 300 K the coefficient is the mean Grüneisen parameter, 0.47, times the heat capacity, 2.57 J/(K cm³), over three times the bulk modulus, 147.4 GPa by Reuss's bound, all at the volume that zero-point motion gives at 0 K. The first two multiply to the thermal pressure coefficient, by which the pressure rises at fixed volume: 1.19 MPa/K. The full quasi-harmonic approximation, which lets the crystal soften as it swells and here, as a simplification, takes each frequency as a straight line in the strain, gives 2.7 × 10⁻⁶/K, and in insulators tends to overshoot.", "The lowest third of the modes, at 148 cm⁻¹ on average and with 67% of their kinetic energy on Zn, have a Grüneisen parameter of −0.18, and add −0.5 × 10⁻⁶/K to the mean coefficient. For the middle third (360 cm⁻¹, 68% on O) those are 0.96 and 2.0, and for the highest (761 cm⁻¹, 77% on O) 1.09 and 1.1. In the coarser set of wavevectors the parameters differ from these by up to 0.17, and the frequencies by up to 1%.", "Modes with a negative Grüneisen parameter, which stiffen as the crystal swells, take 1.0 × 10⁻⁶/K from the mean coefficient, which is 27% of what the rest adds. In the coarser set that share is 41%. They lie at 108 cm⁻¹ on average, with 69% of their kinetic energy on Zn.", "If the cell were held, the thermal pressure would grow by 1.28 across c and 1.00 along c, in MPa/K. The compliances that turn that into strain, at the volume of 0 K, are S₁₁ + S₁₂ = 7.10, S₁₃ = −4.78 and S₃₃ = 11.7 per TPa.", "Zero-point motion changes the static crystal's volume by +0.67%, and warming to 300 K by a further +0.08%, which makes 11.40 Å³ per atom. That takes the bulk modulus from the static crystal's 149.8 GPa to 147.2. The heat capacity at 300 K is 17.6 J/(K·mol of atoms) at constant volume, and 17.6 at constant pressure.", "The calculated modes' frequencies follow, in cm⁻¹ at the volume of 0 K, with each one's Grüneisen parameter under an even pressure in brackets. At q = (1/2, 0, 0), which stands for 50.0% of the zone: 70 (−2.07), 89 (0.18), 105 (−0.70), 114 (−1.24), 132 (−0.48), 138 (−0.01), 143 (0.66), 154 (0.24), 158 (0.33), 173 (0.53), 179 (0.34), 193 (−0.03), 212 (0.57), 225 (−0.34), 235 (0.39), 238 (−0.02), 276 (1.20), 283 (0.56), 291 (1.19), 315 (0.43), 364 (1.77), 378 (1.28), 387 (1.40), 396 (1.22), 420 (0.74), 445 (0.38), 494 (1.53), 512 (1.56), 540 (1.28), 559 (1.31), 580 (1.15), 591 (1.20), 616 (1.26), 627 (1.19), 841 (0.81), 849 (0.80), 877 (0.93), 882 (0.82), 884 (1.02), 918 (0.91), 928 (0.96), 972 (0.86). At q = (0, 0, 1/2), which stands for 25.0% of the zone: 2 × 80 (−0.77), 98 (−1.34), 116 (0.58), 2 × 134 (−0.44), 141 (−0.43), 150 (0.55), 2 × 168 (0.47), 183 (0.82), 2 × 194 (−0.52), 225 (0.89), 252 (−0.37), 2 × 253 (0.23), 277 (1.53), 320 (1.08), 328 (0.69), 2 × 358 (1.71), 2 × 401 (1.33), 404 (0.59), 451 (0.31), 485 (1.62), 536 (1.62), 2 × 547 (1.21), 562 (1.19), 607 (1.24), 2 × 611 (1.16), 844 (0.81), 848 (0.80), 865 (0.84), 2 × 890 (1.03), 2 × 920 (0.96), 966 (0.73). At q = (1/2, 1/2, 1/2), which stands for 25.0% of the zone: 2 × 87 (−1.62), 2 × 93 (−1.11), 2 × 125 (0.03), 2 × 150 (0.37), 2 × 177 (0.35), 2 × 192 (0.08), 2 × 211 (−0.20), 2 × 227 (0.24), 2 × 286 (1.47), 2 × 311 (0.33), 2 × 375 (1.51), 2 × 379 (1.81), 2 × 429 (0.38), 2 × 499 (1.50), 2 × 553 (1.14), 2 × 602 (1.30), 2 × 614 (1.16), 2 × 842 (0.84), 2 × 872 (0.90), 2 × 887 (0.99), 2 × 963 (0.86).", "In DFT the crystal has no imaginary mode at the wavevectors that were calculated for these numbers, near the volume that zero-point motion gives it. It is stable throughout the zone in the learned potentials PET-OMAD, PET-MAD and PET-OMat, on structures that the potentials relaxed and DFT didn't. Left out are defects, melting and other changes of phase, and any anharmonicity beyond the modes' shift with strain.", "A separate calculation of its harmonic spectrum, by frozen waves, found no imaginary mode at its own wavevectors.", "The remaining notes are on the crystal's structure and ground state.", "The crystal lies 16 meV per atom above another structure of this formula, a measured one (COD 9007627) in space group R-3."]}, "run_times": {"this_property": ["The learned potential PET-OMAD, relaxation, and quasi-harmonic phonons in supercells (14-atom unit cell): 80 s on 4 vCPUs (Intel Xeon).", "The learned potential PET-MAD, relaxation, and quasi-harmonic phonons in supercells (14-atom unit cell): 1.7 min on 4 vCPUs (Intel Xeon).", "The learned potential PET-OMat, relaxation, and quasi-harmonic phonons in supercells (14-atom unit cell): 94 s on 4 vCPUs (Intel Xeon).", "r²SCAN single point, 18 runs (14 atoms, 192 k-points): 8 to 18 s each on 4 vCPUs, summing to 3.1 min.", "r²SCAN single point, 176 runs: from 7 s (28 atoms, 60 k-points) to 47 s (56 atoms, 3×3×3 k-mesh) on 16 vCPUs, summing to 66 min.", "Together these used 18 vCPU-hours."]}}